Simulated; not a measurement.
{"material": "amorphous In₈₃Si₉Al₈ oxide", "family": "amorphous oxide semiconductors", "design": {"base": "In", "second": "Si", "second_percent": 9, "third": "Al", "third_percent": 8, "fourth": null, "fourth_percent": 0}, "nominal_atomic_percent": {"Al": 3.14, "In": 32.61, "O": 60.71, "Si": 3.54}, "method": "The learned potential PET-MAD-S 1.6 cooled 6 melts of about 100 atoms (starting temperature 3100 to 3900 K) at 68 to 86 K/ps, with its pressure corrected to DFT's, to 45% of their starting temperature, and then to 300 K in a few ps. r²SCAN+rVV10 then relaxed each glass's atoms and volume at 0 K. Springs kept the hot anions from pairing. So fast a quench leaves more disorder than a real glass has, and the composition may really crystallise or unmix. VASP then calculated the cells in r²SCAN+rVV10 at one k-point, without spin. A cell counts as relaxed if no force is over 0.15 eV/Å. A learned potential proposes how the ions follow a strain or a field, and directions in which it slides are pinned. That can leave one cell's modulus a fifth too high. The moduli are Voigt's averages, an upper bound. Neighbours are counted within 1.32 times the cation's usual distance to its three nearest anions, and their means are over the cations. The mean bond length averages each kind of bond's median. The formation energy is from the elements' crystals and molecules, whose runs had their own cutoff and k-meshes, with no correction. The electrons' responses are plain r²SCAN's. ε∞ is from our DFT code, by perturbation theory on a 3×3×3 mesh, with the cells as VASP had relaxed them. The ions' part of κ is VASP's, with Born charges from a finite field at one k-point. The spectrum is VASP's, of independent electrons on a 3×3×3 mesh, with the empty bands raised by HSE06's shift. Tauc's line is fitted where α is 30,000 to 200,000 per cm, and no gap is given where it ends well below the cells' lowest transitions. The index is at 633 nm, from our DFT code's ε∞, with that spectrum's dispersion.", "check_against_measurements": {"summary": "Against measurements on dense films and bulk glasses of oxides and oxynitrides, this method's mean error, and its root-mean-square error in a change, were: density 1% low and 5% (45 cases); Young's modulus 18% low and 21% (29 cases); index 1% high and 3% (34 cases); dielectric constant κ 3% low and 37% (76 cases); Tauc gap 13% low and 23% (31 cases, and 1 with no value). Over amorphous materials of all sorts, they were 1% high and 2% for 50 bond lengths, and 1% high and 13% for 53 coordination numbers. No formation energy or thermal conductivity was compared. Those cases had ε∞ from VASP's finite field at one k-point, so the index and κ with our DFT code's ε∞ haven't been compared with measurements.", "properties": {"density": {"bar": "met", "least_change_taken_as_resolved": "12%"}, "Young's modulus": {"bar": "missed, with an error in a change of 21% (23% among films), against a bar of 11% and 64% for predicting no change", "least_change_taken_as_resolved": "26%"}, "refractive index": {"bar": "missed, with an error in a change of 4.1% among films, against a bar of 3.5% and 19% for predicting no change", "least_change_taken_as_resolved": "7%"}, "dielectric constant κ": {"bar": "missed, with an error in a change of 37% (45% among films), against a bar of 15% and 90% for predicting no change", "least_change_taken_as_resolved": "57%"}, "mean bond length": {"bar": "missed, with an error in a change of 2.7% among films, against a bar of 2% and 22% for predicting no change", "least_change_taken_as_resolved": "4%"}, "mean coordination number": {"bar": "missed, with an error in a change of 13% (15% among films), against a bar of 10% and 69% for predicting no change", "least_change_taken_as_resolved": "17%"}}}, "density_g_per_cm3": {"mean": 6.3, "standard_error": 0.055, "cells": 6}, "youngs_modulus_gpa": {"mean": 109.249, "standard_error": 2.882, "cells": 6}, "refractive_index": {"mean": 2.089, "standard_error": 0.014, "cells": 4}, "static_dielectric_constant": {"mean": 15.159, "standard_error": 0.649, "cells": 4}, "mean_coordination": {"mean": 5.426, "standard_error": 0.063, "cells": 6}, "mean_bond_length_angstrom": {"mean": 2.104, "standard_error": 0.005, "cells": 6}, "formation_energy_ev_per_atom": {"mean": -2.022, "standard_error": 0.008, "cells": 6}, "reuss_lower_bound_on_youngs_modulus_gpa": 97.391, "neighbours": {"Al": {"O": {"number": 4.632, "median_distance_angstrom": 1.808}}, "In": {"O": {"number": 5.655, "median_distance_angstrom": 2.162}}, "O": {"Al": {"number": 0.24, "median_distance_angstrom": 1.808}, "In": {"number": 3.044, "median_distance_angstrom": 2.162}, "Si": {"number": 0.23, "median_distance_angstrom": 1.634}}, "Si": {"O": {"number": 4.0, "median_distance_angstrom": 1.634}}}, "notes_on_the_results": {"remarks": ["HSE06's highest filled and lowest empty levels at Γ, which may be a defect's, lie 2.48, 2.35, 2.37, 2.52 eV apart in the cells. It puts the six levels on each side of the gap 1.08 eV further apart, on average, than r²SCAN does.", "No Tauc gap is given, since the fitted line ends below the cells' lowest transitions.", "The cells' own indices are 2.102, 2.105, 2.046, 2.102, and those cells' mean density is 6.320 g/cm³."]}, "run_times": ["r²SCAN response to a field in our DFT code, 4 runs (99 to 102 atoms): 26 to 33 s each on one H100."]}